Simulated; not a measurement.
{"formula": "NaYCl4", "space_group": "P2/c", "property": "orbital make-up of the electronic states", "method": {"name": "r²SCAN+rVV10, with Löwdin's projections of the states", "program": "our DFT code", "known_error": "In our tests on 61 crystals, our DFT code and VASP agreed within 0.05 eV on a centre and 1 point on a share nine times in ten, but another choice of orbitals often changes a share by 10 to 60% of itself, and typically moves a centre by 0.1 eV, or by 0.3 for an early metal's d and 0.7 for a metal's p."}, "notes": ["Our DFT code projects the states on free atoms' orbitals, made orthogonal by Löwdin's method, and our own script averages over energy, so counts and shares are approximate.", "A shell's centre is the mean energy of the middle 80% of its filled states, over all its element's atoms, and its marks are the means around their 10% and 90% points. Its count includes its share of the bonds, so a formally empty shell has one too.", "Energies are from the valence-band top, and states are counted down to −17 eV. A shell may have gaps between its marks, so its centre is a mean and needn't be a level. Weight in a distant band can pull a mark far out, and the centre too.", "The shares of the highest filled and the lowest empty state are means over any states that are degenerate with them. Those within 0.3 eV can differ, since a flatter band nearby can outweigh that state.", "The rest of the states lies in shells that aren't named, such as most elements' outer s, or in no orbital, as between the atoms. Most metals' empty p shells aren't projected on, so their neighbours' counts and shares take in part of that weight.", "The d shell of Y is wide enough to take in part of the neighbours' states, so its weight in the filled states can be too high.", "The remaining notes are on the crystal's structure and ground state.", "The gap of a halide in r²SCAN+rVV10 is typically 25 to 35% too narrow, by our tests."], "caution": "The crystal's structure or ground state is in some doubt; see the notes after the results.", "values": {"filled_shells": {"Y 4d": {"electrons_per_atom": 1.6, "centre_eV": null, "lower_mark_eV": null, "upper_mark_eV": -0.9}, "Cl 3p": {"electrons_per_atom": 5.5, "centre_eV": -1.28, "lower_mark_eV": -2.4, "upper_mark_eV": -0.3}}, "shares_within_0.3_eV_of_the_valence_band_top_percent": {"Cl 3p": 98, "Y 4d": 2, "the rest": 1}, "shares_within_0.3_eV_of_the_conduction_band_bottom_percent": {"Y 4d": 82, "Cl 3p": 11, "the rest": 8}, "shares_of_the_highest_filled_state_percent": {"Cl 3p": 98, "Y 4d": 2}, "shares_of_the_lowest_empty_state_percent": {"Y 4d": 81, "Cl 3p": 9, "the rest": 10}}, "structure": {"cell": {"a": 6.253, "b": 7.593, "c": 6.736, "beta": 91.2}, "sites": [["Na", "2e", 0, 0.145, 0.25], ["Y", "2f", 0.5, 0.6595, 0.25], ["Cl", "4g", 0.2457, 0.1182, 0.5871], ["Cl", "4g", 0.2678, 0.3959, 0.0716]], "relaxed_in": "r²SCAN+rVV10", "starting_structure": "a guess, made by putting other elements into another crystal's structure, and relaxing or resizing it with learned potentials"}, "ground_state": {"method": "r²SCAN+rVV10", "program": "our DFT code", "energy_above_hull_meV_per_atom": 9, "magnetic_order": "none"}, "notes_on_the_results": {"notes": ["Part of Y 4d lies far down, among the s bands, which pull its lower mark down to −13.5 eV, and can pull its centre too, which comes out at −3.29 eV, so neither is given as a value.", "The remaining notes are on the crystal's structure and ground state.", "The crystal lies 9 meV per atom above another structure of this formula, one from the Materials Project in space group P-1."]}, "run_times": {"this_property": ["Our DFT code, r²SCAN+rVV10 single point with density of states (12 atoms, 4×4×4 k-mesh, 648-point k-mesh for the density of states): 44 s on 16 vCPUs (Intel Xeon)."]}}